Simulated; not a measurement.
{"formula": "RbAlTi2O6", "space_group": "C2/c", "property": "orbital make-up of the electronic states", "method": {"name": "r²SCAN, with Löwdin's projections of the states", "program": "our DFT code", "known_error": "In our tests on 61 crystals, our DFT code and VASP agreed within 0.05 eV on a centre and 1 point on a share nine times in ten, but another choice of orbitals often changes a share by 10 to 60% of itself, and typically moves a centre by 0.1 eV, or by 0.3 for an early metal's d and 0.7 for a metal's p."}, "notes": ["Our DFT code projects the states on free atoms' orbitals, made orthogonal by Löwdin's method, and our own script averages over energy, so counts and shares are approximate.", "A shell's centre is the mean energy of the middle 80% of its filled states, over all its element's atoms, and its marks are the means around their 10% and 90% points. Its count includes its share of the bonds, so a formally empty shell has one too.", "What a shell has below the lowest energy that is counted, as in the 2s bands of N, O and F, is left out, so its count can be short.", "Energies are from the valence-band top, and states are counted down to −12 eV, or −17 for Rb 4p. A shell may have gaps between its marks, so its centre is a mean and needn't be a level. Weight in a distant band can pull a mark far out, and the centre too.", "The shares of the highest filled and the lowest empty state are means over any states that are degenerate with them. Those within 0.3 eV can differ, since a flatter band nearby can outweigh that state.", "The rest of the states lies in shells that aren't named, such as most elements' outer s, or in no orbital, as between the atoms. Most metals' empty p shells aren't projected on, so their neighbours' counts and shares take in part of that weight.", "These states are calculated without spin–orbit coupling, which would split Rb 4p.", "The remaining notes are on the crystal's structure and ground state.", "In a wide-gap oxide of Ti, V, Nb, Ta, Mo or W, the gap in r²SCAN is typically 0 to 15% below the measured edge of absorption, by our tests."], "values": {"filled_shells": {"Rb 4p": {"electrons_per_atom": 6.0, "centre_eV": -8.39, "lower_mark_eV": -8.6, "upper_mark_eV": -8.1}, "Al 3p": {"electrons_per_atom": 0.7, "centre_eV": -2.85, "lower_mark_eV": -4.5, "upper_mark_eV": -1.1}, "Ti 3d": {"electrons_per_atom": 2.0, "centre_eV": -2.73, "lower_mark_eV": -3.8, "upper_mark_eV": -1.2}, "O 2p": {"electrons_per_atom": 5.0, "centre_eV": -1.96, "lower_mark_eV": -3.7, "upper_mark_eV": -0.4}}, "shares_within_0.3_eV_of_the_valence_band_top_percent": {"O 2p": 96, "Ti 3d": 2, "the rest": 2}, "shares_within_0.3_eV_of_the_conduction_band_bottom_percent": {"Ti 3d": 81, "O 2p": 15, "Al 3p": 1, "the rest": 3}, "shares_of_the_highest_filled_state_percent": {"O 2p": 98, "Ti 3d": 1, "the rest": 1}, "shares_of_the_lowest_empty_state_percent": {"Ti 3d": 82, "O 2p": 14, "the rest": 3}}, "structure": {"cell": {"a": 9.03, "b": 11.839, "c": 6.163, "beta": 111.06}, "sites": [["Rb", "4e", 0, 0.1015, 0.25], ["Al", "4e", 0, 0.7917, 0.25], ["Ti", "8f", 0.1408, 0.419, 0.1451], ["O", "8f", 0.06, 0.2885, 0.0047], ["O", "8f", 0.1244, 0.4659, 0.4362], ["O", "8f", 0.1503, 0.1135, 0.7468]], "relaxed_in": "r²SCAN", "starting_structure": "a calculated one from the Alexandria database"}, "ground_state": {"method": "r²SCAN", "program": "our DFT code", "energy_above_hull_meV_per_atom": 65, "magnetic_order": "none"}, "notes_on_the_results": {"notes": ["The highest energy at which Rb 4p holds most of the states is −8.23 eV, and the next band begins 3.60 eV above that."]}, "run_times": {"this_property": ["Our DFT code, r²SCAN single point with density of states (20 atoms, 80 k-points, 640-point k-mesh for the density of states): 20 s on 16 vCPUs (AMD EPYC)."]}}